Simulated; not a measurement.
{"formula": "AuAlS2", "space_group": "C2/c", "property": "Mössbauer parameters", "of": {"nucleus": "197Au"}, "method": {"name": "r²SCAN+rVV10", "program": "dft", "known_error": "Those of linear gold(I) were 11 to 38% too small, and those of square-planar gold(III) up to 1.9 mm/s off, most of all where the measured one is near zero."}, "notes": ["Spin–orbit coupling is left out, which can move the gradients at and beside Au. In our tests it moved some heavy elements' by next to nothing, and Bi's in Bi₂Se₃ by over half.", "The remaining notes are on the crystal's structure and ground state.", "The gap in r²SCAN+rVV10 is typically 20 to 30% too narrow, by our tests.", "With spin–orbit coupling a gap in r²SCAN+rVV10 is usually too narrow, so it needn't be nearer the real one than the gap without."], "structure": {"cell": {"a": 7.744, "b": 10.237, "c": 5.894, "beta": 120.46}, "sites": [["Au", "4e", 0, 0.0834, 0.25], ["Al", "4e", 0, 0.4859, 0.25], ["S", "8f", 0.1714, 0.3758, 0.6325]], "relaxed_in": "r²SCAN+rVV10", "starting_structure": "a calculated one from the Alexandria database"}, "values": {"sites": {"Au": {"isomer_shift_mm_per_s": null, "quadrupole_splitting_mm_per_s": -4.87, "Vzz_1e21_V_per_m2": -45.9, "asymmetry": 0.11, "Vzz_axis": "towards a neighbouring S"}}}, "ground_state": {"method": "r²SCAN+rVV10", "program": "dft", "energy_above_hull_meV_per_atom": 159, "magnetic_order": "none"}, "notes_on_the_results": {"notes": ["The parameters are for atoms at rest. Velocities are for the γ ray of 77.3 keV. The splitting has the sign of eQVzz, for the ground level's tabulated quadrupole moment Q of +547 mb (Stone, IAEA, INDC(NDS)-0833, 2021).", "At Au the isomer shift comes out as +1.04 mm/s.", "By Löwdin's projections in the DFT code, Au's d orbitals hold 9.72 electrons, and dxy + dx²−y² − (dxz + dyz)/2 − dz² is +0.22, with z along the axis of Vzz. These counts move charge from anions to cations, so they compare only between sites with like neighbours, and to about 0.03 electron. A positive imbalance makes Vzz more positive, but uneven p orbitals, which aren't counted, often outweigh it.", "The isomer shift is against a source in Pt, from the density at the nucleus by a straight line that is fitted to the measured shifts of 12 sites. It misses those by nearly a fifth of their range, so the shift isn't given as a value.", "The remaining notes are on the crystal's structure and ground state.", "The crystal's relaxation began in space group P-1 with 8 atoms in the primitive cell, and ended within 0.03 Å of the higher symmetry of space group C2/c.", "The crystal lies 159 meV per atom above another structure of this formula, one from OQMD in space group R-3m."]}, "run_times": {"this_property": ["r²SCAN+rVV10 single point with electric field gradients (8 atoms, 210 k-points): 39 s on 4 vCPUs (Intel Xeon).", "r²SCAN+rVV10 single point (8 atoms, 210 k-points): 9 s on 16 vCPUs (Intel Xeon).", "Together these used 5.0 vCPU-minutes."]}}